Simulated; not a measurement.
{"formula": "La6CoAg2", "space_group": "P2_1/c", "property": "relaxed structure and formation energy", "method": {"name": "r²SCAN", "program": "dft", "known_error": "On alloys and other crystals with few anions or none in our tests, it missed measured formation enthalpies by 0.05 eV per atom and volumes by 1.5% on average. Its competing phases and elements may have used any of our builds. Put on one zero, their energies agreed within 0.13 meV per atom in nine of ten, but about one magnetic run in fifty ended in another state."}, "notes": ["A learned potential took the relaxation's first steps, and DFT finished it. No distortion of lower symmetry was looked for, except any that an order of spins or orbitals brings, so the crystal may be unstable against one.", "The hull is built from a list of measured and predicted phases of these elements, in the same method. Most of those were relaxed by a learned potential and then loosely by DFT, which in a few left the potential's cell as it was.", "In our tests the cohesive energies of 22 transition metals missed by 0.4 eV per atom on average, and a compound carries its elements' errors in proportion.", "The states at the Fermi level are averaged over about 0.1 eV.", "A label such as La1 counts that element's sites, in the structure's order.", "The formation energy is relative to double hcp La, ferromagnetic fcc Co (lower in r²SCAN than its usual form) and fcc Ag.", "Our list of phases has no other structure of this formula, so none was compared.", "r²SCAN puts the magnetic metals Cr, Fe and Co too low in energy beside many of their compounds, so one that has been made can seem unstable, most of all where that element is among its competing phases. In our tests, the formation energies of CoSb, Co₂P, Zr₂Co, HfCo₂, FeGe, FeSi and Cr₃Si lay about 0.1 to 0.2 eV per atom above measured ones, but those of Pt's alloys with Cr or Fe (CrPt₃, FePt, FePt₃ and Fe₃Pt) lay about as far below."], "structure": {"cell": {"a": 7.173, "b": 7.49, "c": 12.522, "beta": 122.26}, "sites": [["La", "4e", 0.1371, 0.02, 0.2535], ["La", "4e", 0.247, 0.7034, 0.0574], ["La", "4e", 0.3434, 0.2006, 0.0509], ["Co", "2a", 0, 0, 0], ["Ag", "4e", 0.3023, 0.0771, 0.7638]], "relaxed_in": "r²SCAN", "before_relaxation": {"source": "a calculated one from the Alexandria database", "space_group": "P2_1/c", "cell": {"a": 7.06, "b": 7.58, "c": 12.497, "beta": 121.64}, "sites": [["La", "4e", 0.1337, 0.0197, 0.2514], ["La", "4e", 0.2347, 0.6922, 0.0526], ["La", "4e", 0.3556, 0.1951, 0.0505], ["Co", "2a", 0, 0, 0], ["Ag", "4e", 0.3119, 0.0903, 0.762]]}}, "values": {"formation_energy_eV_per_atom": -0.104, "energy_above_hull_meV_per_atom": 42, "cohesive_energy_eV_per_atom": 3.89, "band_gap_eV": 0.0, "states_at_fermi_level_per_eV_per_atom": 0.94, "unenhanced_sommerfeld_coefficient_mJ_per_K2_per_mol_of_atoms": 2.22, "density_g_per_cm3": 6.47, "volume_Å3_per_atom": 31.6, "magnetic_order": "none", "dimensions_of_bonding": 3, "is_polar": false, "nearest_neighbours_Å": {"La–Co": 2.66, "La–Ag": 3.13}, "neighbours": {"La1": "1 Co at 2.78 Å, 2 Ag at 3.13 and 3.22 Å and 8 La at 3.79 to 3.98 Å", "La2": "1 Co at 2.69 Å, 3 Ag (1 at 3.19, 1 at 3.23 and 1 at 3.96 Å) and 8 La at 3.76 to 3.98 Å", "La3": "1 Co at 2.66 Å, 3 Ag (1 at 3.14, 1 at 3.29 and 1 at 3.57 Å) and 8 La at 3.76 to 3.98 Å", "Co": "6 La (2 at 2.66, 2 at 2.69 and 2 at 2.78 Å) [octahedron]", "Ag": "8 La at 3.13 to 3.96 Å"}, "lowest_mixture_of_other_formulas": [{"formula": "La4Co", "space_group": "I4_1/amd", "share_of_atoms": 0.556, "formation_energy_eV_per_atom": -0.05, "structure_is_from": "Alexandria"}, {"formula": "LaAg", "space_group": "Pnma", "share_of_atoms": 0.444, "formation_energy_eV_per_atom": -0.268, "structure_is_by_analogy": true}], "energy_above_that_mixture_meV_per_atom": 42}, "notes_on_the_results": {"notes": ["No lower state came from starting with parallel or opposed spins. The first, coarse run had moments, which died in the relaxation."]}, "run_times": {"relaxation_and_ground_state": ["The learned potential PET-OMat, first guess at the structure, which DFT may not use (18 atoms): 9 s on 4 vCPUs (Intel Xeon).", "r²SCAN single point (18 atoms, 24 k-points, spin-polarised): 2.7 min on 4 vCPUs (Intel Xeon).", "r²SCAN single point, 13 runs (18 atoms): from 25 s (168 k-points) to 2.3 min (60 k-points, spin-polarised, light settings) on 16 vCPUs, summing to 13 min.", "r²SCAN relaxation, 2 runs (18 atoms, 72 k-points, spin-polarised, 7 steps): 3.1 to 4.2 min each on 16 vCPUs (Intel Xeon).", "r²SCAN single point with band energies (18 atoms, 90 k-points, bands at 144 k-points): 71 s on 16 vCPUs (Intel Xeon).", "Together these used 5.9 vCPU-hours."]}}